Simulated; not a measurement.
{"formula": "Ag2MnBr6", "space_group": "Pnnm", "property": "electric field gradients and quadrupole couplings", "method": {"name": "r²SCAN+U+rVV10 (U = 1.7 eV on Mn)", "program": "dft", "known_error": "In our tests on 74 crystals, none a known magnet or with a U, 83 quadrupole couplings lay typically 10% from the measured ones, but small ones can be far off, and in four salts with nearly degenerate d orbitals Fe's Mössbauer splittings were mostly 1.6 to 3 times too large."}, "notes": ["The gradients are for atoms at rest. Vzz is the tensor's principal value of largest size. A coupling is the size of eQVzz/h, for the isotope's tabulated quadrupole moment Q (Stone, IAEA, INDC(NDS)-0833, 2021). A site's number counts its element's sites in the structure's order.", "The gradients are those of the magnetic state, whose order, uneven filling of the orbitals or slight distortion can give a site a gradient or an asymmetry that the structure's symmetry forbids. Where it makes a site's atoms differ, the largest is given. An NQR line leaves out the hyperfine field of that order, which would split it.", "The remaining notes are on the crystal's structure and ground state.", "r²SCAN+U+rVV10 can choose the wrong magnetic order, or give one to a crystal that really has none."], "caution": "Some of these results are doubtful; see the notes after them.", "structure": {"cell": {"a": 6.141, "b": 6.751, "c": 11.526}, "sites": [["Ag", "4e", 0, 0, 0.1715], ["Mn", "2c", 0, 0.5, 0], ["Br", "4g", 0.2441, 0.1781, 0], ["Br", "8h", 0.2453, 0.6674, 0.1608]], "relaxed_in": "r²SCAN+U+rVV10 (U = 1.7 eV on Mn)", "starting_structure": "a calculated one from the Alexandria database"}, "values": {"sites": {"Ag": {"Vzz_1e21_V_per_m2": 0.86, "asymmetry": 0.83}, "Mn": {"Vzz_1e21_V_per_m2": -1.58, "asymmetry": 0.2, "isotope": "55Mn", "quadrupole_coupling_size_MHz": 12.6, "highest_NQR_line_MHz": 3.75}, "Br1": {"Vzz_1e21_V_per_m2": -6.25, "asymmetry": 0.21, "Vzz_axis": "at 43° to its shortest bond (to Mn)", "isotope": "79Br", "quadrupole_coupling_size_MHz": 46.7, "highest_NQR_line_MHz": 23.5}, "Br2": {"Vzz_1e21_V_per_m2": -31.5, "asymmetry": 0.64, "Vzz_axis": "at 81° to its shortest bond (to Mn)", "isotope": "79Br", "quadrupole_coupling_size_MHz": 235, "highest_NQR_line_MHz": 125}}}, "ground_state": {"method": "r²SCAN+U+rVV10", "program": "dft", "energy_above_hull_meV_per_atom": 38, "magnetic_order": "ferrimagnetic"}, "notes_on_the_results": {"notes": ["By Löwdin's projections, Br1's p orbital along the axis of Vzz holds 1.85 electrons, and the two across it 1.80 each on average; Br2's p orbital along the axis of Vzz holds 1.96 electrons, and the two across it 1.74 each on average. These counts move charge from anions to cations, so they compare only between sites with like neighbours, and to about 0.03 electron. In our tests such counts followed large changes of a gradient, but not always those of about 10%.", "At Ag and Mn, a coarser mesh of k-points may change the gradient by up to a quarter, or by 0.04 × 10²¹ V/m² where it is small.", "Where the asymmetry is near 1, Vzz's sign and axis say little.", "The remaining notes are on the crystal's structure and ground state.", "The electrons with a U may settle in several states, and this is the lowest that a search found in this cell.", "The crystal comes out as a metal with its U, which suits insulators: a U favours moments, and an order of charges or orbitals that would open a gap can be missed."]}, "run_times": {"this_property": ["r²SCAN+U+rVV10 single point with electric field gradients, 2 runs (18 atoms, spin-polarised): 37 s (180 k-points) and 2.7 min (392 k-points) on 16 vCPUs.", "r²SCAN+U+rVV10 single point (18 atoms, 224 k-points, spin-polarised): 62 s on 16 vCPUs (AMD EPYC).", "Together these used 69 vCPU-minutes."]}}